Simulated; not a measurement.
{"formula": "Y3MgAl2", "space_group": "P4/mmm", "property": "orbital make-up of the electronic states", "method": {"name": "r²SCAN, with Löwdin's projections of the states", "program": "our DFT code", "known_error": "In our tests on 61 crystals, our DFT code and VASP agreed within 0.05 eV on a centre and 1 point on a share nine times in ten, but another choice of orbitals often changes a share by 10 to 60% of itself, and typically moves a centre by 0.1 eV, or by 0.3 for an early metal's d and 0.7 for a metal's p."}, "notes": ["Our DFT code projects the states on free atoms' orbitals, made orthogonal by Löwdin's method, and our own script averages over energy, so counts and shares are approximate.", "A shell's centre is the mean energy of the middle 80% of its filled states, over all its element's atoms, and its marks are the means around their 10% and 90% points. Its count includes its share of the bonds, so a formally empty shell has one too.", "Energies are from the Fermi level, and states are counted down to −17 eV. A shell may have gaps between its marks, so its centre is a mean and needn't be a level. Weight in a distant band can pull a mark far out, and the centre too.", "Densities of states are of both spins, and are converged to about 5%, except beside narrow peaks and in dips. Those at the Fermi level are averaged over about 0.1 eV, so beside a steep edge they take in its tail.", "The rest of the states lies in shells that aren't named, such as most elements' outer s, or in no orbital, as between the atoms. Most metals' empty p shells aren't projected on, so their neighbours' counts and shares take in part of that weight.", "The d shell of Y is wide enough to take in part of the neighbours' states, so its weight in the filled states and at the Fermi level can be too high."], "caution": "The crystal's structure or ground state is in some doubt; see the notes after the results.", "structure": {"cell": {"a": 3.657, "c": 11.073}, "sites": [["Y", "1a", 0, 0, 0], ["Y", "2g", 0, 0, 0.3215], ["Mg", "1d", 0.5, 0.5, 0.5], ["Al", "2h", 0.5, 0.5, 0.1639]], "relaxed_in": "r²SCAN", "starting_structure": "a calculated one from the Alexandria database"}, "values": {"filled_shells": {"Y 4d": {"electrons_per_atom": 2.3, "centre_eV": -1.67, "lower_mark_eV": -4.5, "upper_mark_eV": -0.3}, "Al 3p": {"electrons_per_atom": 2.3, "centre_eV": -2.06, "lower_mark_eV": -4.6, "upper_mark_eV": -0.6}}, "states_at_the_fermi_level_per_eV_per_atom": 0.5, "mean_states_per_eV_per_atom_in_ranges_from_the_fermi_level": {"−1.5 to 0 eV": 0.65, "−0.3 to 0 eV": 0.54, "0 to 0.3 eV": 0.46, "0 to 1.5 eV": 0.86}, "shares_at_the_fermi_level_percent": {"Y 4d": 74, "Al 3p": 13, "the rest": 13}, "states_at_the_fermi_level_per_eV_per_atom_of_its_element": {"Y 4d": 0.74, "Al 3p": 0.2}}, "ground_state": {"method": "r²SCAN", "program": "our DFT code", "energy_above_hull_meV_per_atom": 28, "magnetic_order": "none"}, "notes_on_the_results": {"notes": ["Within 1.5 eV of the Fermi level the density of states, per eV and atom and averaged over about 0.1 eV, is highest (1.37) at +1.05 eV. Within 1.5 eV of the Fermi level it is lowest (0.42) at +0.20 eV.", "The remaining notes are on the crystal's structure and ground state.", "Another structure of this formula, one from Alexandria in space group P-3m1, lies 19 meV per atom below the crystal."]}, "run_times": {"this_property": ["Our DFT code, r²SCAN single point with density of states (6 atoms, 400 k-points, 1,944-point k-mesh for the density of states): 34 s on 4 vCPUs (Intel Xeon)."]}}